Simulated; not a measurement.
{"formula": "Tl2VCl3F", "space_group": "Immm", "property": "band gap", "method": {"name": "HSE06, without phonons or spin–orbit coupling, but for the values that name the coupling", "program": "dft", "known_error": "In our tests on 44 magnetic insulators of 3d metals, HSE06 missed the measured gap, mostly an edge of absorption, by 0.7 eV on average, and was usually too wide."}, "notes": ["Whether the gap is direct is judged in the zone of the magnetic cell, which is twice as large as the crystal's primitive cell and folds its bands.", "HSE06 can hold up moments and open a false gap in a compound that is really a metal, as many with one d electron or a mixed valence are.", "That is with the moments along c, and is only an estimate, since a magnet's band edges may be other states in the two methods.", "The remaining notes are on the crystal's structure and ground state.", "r²SCAN+U+rVV10 can choose the wrong magnetic order, or give one to a crystal that really has none."], "structure": {"cell": {"a": 4.098, "b": 5.006, "c": 16.327}, "sites": [["Tl", "4i", 0, 0, 0.3518], ["V", "2a", 0, 0, 0], ["Cl", "2d", 0.5, 0, 0.5], ["Cl", "4i", 0, 0, 0.1544], ["F", "2b", 0, 0.5, 0.5]], "relaxed_in": "r²SCAN+U+rVV10 (U = 1 eV on V)", "starting_structure": "a calculated one from the Alexandria database"}, "values": {"band_gap_eV": 2.2, "gap_type": "direct", "least_direct_gap_eV": 2.2, "band_gap_with_spin_orbit_eV": 1.94, "sizes_of_the_largest_moments_within_atomic_spheres_μB": {"V": 2.2}}, "ground_state": {"method": "r²SCAN+U+rVV10", "program": "dft", "energy_above_hull_meV_per_atom": 27, "band_gap_eV": 1.44, "band_gap_with_spin_orbit_eV": 1.18, "magnetic_order": "antiferromagnetic"}, "notes_on_the_results": {"notes": ["The gap with spin–orbit coupling is HSE06's, less the 0.26 eV that the coupling takes from the gap in r²SCAN+U+rVV10 on this structure."]}, "run_times": {"this_property": ["HSE06 single point with band energies (14 atoms, 24 k-points, bands at 4 k-points, spin-polarised): 36 s on 16 vCPUs (Intel Xeon)."]}}